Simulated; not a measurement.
{"fragment": "OH", "formula": "HO", "covered_by": "N*, 11 in the cell, or 9.9 a nm²", "face": "CoSi₂(111)", "about": "Part of a network of reactions for the thermal atomic layer deposition of CoSi2 on itself. The slab was cut from the crystal at rev-vdW-DF2's lattice (a = 5.349 Å), and is 10.7 Å thick, with its lowest 50% of atoms held and Si outermost. In rev-vdW-DF2 it had the lowest surface energy of 18 endings of 9 low-index faces that aren't polar, each in its smallest cell, at chemical potentials midway between those of the film's equilibria with its two neighbouring solids. In rev-vdW-DF2's tests of this slab with Cl, CO and an adatom, a finer k-mesh than the energies' moved an energy of adsorption by up to 0.02 eV (1.6%), a wider cell (where the site was the same) by 0.01 eV (1.2%), and more held layers by 0.09 eV (7.5%), where the percentages are of those energies' mean size.", "method": "Plane-wave PAW DFT in our DFT code. rev-vdW-DF2 made the structures and vibrations, from starts that learned potentials proposed, and r²SCAN+rVV10, optB88-vdW and RPBE are single points on those structures. optB88-vdW is close kin to rev-vdW-DF2, so their agreement shows little. RPBE has no dispersion, so it binds large fragments too weakly, to the slab and to each other. A star marks what is adsorbed. Energies are electronic, with no zero-point energy unless they say so. PET-MAD ran with D3 dispersion. The slab is Co36Si72, with its lowest 54 atoms held, in a cell of 1.12 nm² by 25 Å, with a dipole correction. Its k-mesh is 2×2 shifted for structures and 3×3 shifted for energies, which are extrapolated from a Gaussian smearing of 0.2 eV. Each energy had a search for lower electronic states. rev-vdW-DF2's also tested for a magnet, and the other methods have spin only where it found one. In a bond or a structure the slab's atoms are marked (s) and the layer's (l), and z is from the slab's highest atom under the layer alone. Atoms count as bonded within 1.22 times the sum of their covalent radii plus 0.1 Å, and hollows of different stacking aren't told apart. Wavenumbers are with the slab held still, so by the reduced mass the stretch of a bond to one of its atoms is too low, by up to about half where that atom is much the lighter. The layer is held still too, so the stretch of a heavy atom's bond to one of its light atoms can be several times too low. The layer's copies are spectators, and whatever the equation names is added to them. Every structure has that same count, which stay whole on the slab but are arranged anew, and its energy is taken against the layer alone, as its own search arranged it, which needn't be the lowest way. What is added can squeeze the spectators into the rest of a small cell, which can cost more than on a wide face at this coverage. Only a metal atom that is added, bare or in a complex, may bond to spectators, and not if one of its ligands is their like. Any other bond to one counts as another species, and so as another step. Whether such a layer would form, or last at a process's temperature, isn't tested here.", "the_layer_alone_in_rev-vdW-DF2": {"copies_by_their_bonds": {"N to 1 Co and 2 Si": 6, "N to 1 Co and 3 Si": 3, "N to 2 Co and 2 Si": 1, "N to 3 Si": 1}, "copies_under_a_slab_atom": 2, "it_rebuilds_the_face": "It moves atoms of the slab by up to about 1.6 Å."}, "known_errors": ["Against 9 binding energies of H, O and small molecules on Ru, Rh and Ir, derived from measurements, the mean absolute error was 0.33 eV (29% of the mean size) in rev-vdW-DF2, 0.49 (43%) in r²SCAN+rVV10, 0.33 (29%) in optB88-vdW and 0.29 (25%) in RPBE. In rev-vdW-DF2, all of them were too strong. RPBE's error is mostly that of NH₃ and two alkanes, which it binds too weakly or not at all. In rev-vdW-DF2, 7 differences between them of over 0.2 eV (0.61 on average) were 25% off, and 100% had the right sign. So rev-vdW-DF2 missed our pass mark (0.2 eV and 25%, with differences under 50% off and 85% right in sign). Trends between faces are barely tested. No measured case had a halogen, a precursor or a large ligand, or was on Mo or a compound.", "That check is of clean faces. Among spectators only two values were checked, water's binding among O on Ru and CO's barrier to burning among O on Rh (with 0.44 of a layer, against the measured 0.5), and the mean absolute error was 0.18 eV (20% of the mean size) in rev-vdW-DF2, 0.33 (37%) in r²SCAN+rVV10, 0.18 (21%) in optB88-vdW and 0.27 (30%) in RPBE. These are too few for a pass.", "A lower arrangement may exist. A fragment that is no step's reactant has seldom had such a start.", "Of 161 random states and tops on covered faces, a search twice as long from another seed found one lower by over 0.1 eV for 29 (18%), by 1.12 eV at most, and only a higher one for 25. It found one for 1 of the 2 that had none.", "In 14 random cases with no spin in the narrower cells, VASP's r²SCAN+rVV10 gave the saddles' heights over their two ends within 0.008 eV of this program's on average (1.0% of their mean size), and 0.04 eV at worst."], "search": "The learned potential PET-MAD relaxed 121 starts, and then 64 changes to the lowest. Some were set aside, as one of the slab's atoms left its site (11 starts); two spectators came within bonding distance (7 starts). Another learned potential relaxed the lowest again. DFT relaxed 4 of the proposed structures.", "reaction": "H2O(g) → OH* + 0.5 H2(g)", "its_energy_eV": {"covered": {"rev-vdW-DF2": -2.24, "r²SCAN+rVV10": -2.12, "optB88-vdW": -2.39, "RPBE": -1.67, "range": "0.72 eV, 34% of their mean size (0.27 eV without RPBE)", "signs": "agree"}, "clean": {"rev-vdW-DF2": -0.7, "r²SCAN+rVV10": -0.83, "optB88-vdW": -0.76, "RPBE": -0.38}}, "rise_from_the_clean_face_eV": {"rev-vdW-DF2": -1.54, "r²SCAN+rVV10": -1.29, "optB88-vdW": -1.63, "RPBE": -1.28, "range": "0.35 eV, 24% of their mean size (0.34 eV without RPBE)", "signs": "agree"}, "in_rev-vdW-DF2": {"bonded": "O to 1 Si", "bonded_on_the_clean_face": "O to 1 Si", "bonds_to_the_slab_Å": {"O1–Si(s)": [1.62]}, "own_bonds_Å": {"O1–H2": 0.98}, "bader_charge_e": -0.82, "bader_charges_e": {"O1": -1.43, "H2": 0.61}, "work_function_eV": {"the_layer_alone": 5.03, "with_it": 5.05}, "moment_of_the_cell_μB": {"the_layer_alone": 0.5, "with_it": 0}, "to_the_nearest_spectators_Å": ["H2–N(l) 2.24", "O1–N(l) 2.76", "O1–N(l) 2.85"], "structure_Å": "O1 0.00 0.00 1.06; H2 0.85 0.39 0.77; Si(s) -1.14 -0.49 0.01; N(l) 2.74 1.34 0.03; N(l) -2.59 0.56 0.28; N(l) -1.31 -2.20 -0.19"}, "notes_on_the_results": {"doubts": ["OH*, with the layer, moves an atom of the slab by about 1.7 Å, so it doesn't simply lie on the face as that was cut."]}, "run_times": ["a search for a fragment's layers with the learned potential PET-MAD (126 atoms): 3,873 s on 16 vCPUs (AMD EPYC).", "anneals by molecular dynamics, and relaxations with a learned potential, and not DFT (119 atoms): 107 s on one shared H100.", "relaxations with a learned potential, and not DFT, 2 runs (119 to 121 atoms): 2 s each on one shared H100.", "rev-vdW-DF2 relaxation of a slab in our DFT code, 9 runs (119 to 121 atoms): 85 to 268 s each on 16 vCPUs (AMD EPYC, Intel Xeon).", "rev-vdW-DF2 single point on a slab in our DFT code, with a search for lower electronic states, 3 runs (119 to 121 atoms): 58 to 705 s each on 16 vCPUs (AMD EPYC, Intel Xeon).", "a search for a fragment's poses with the learned potential PET-MAD (110 atoms): 128 s on 16 vCPUs (AMD EPYC).", "a search for a fragment's poses among spectators with the learned potential PET-MAD (121 atoms): 1,222 s on 16 vCPUs (Intel Xeon).", "r²SCAN+rVV10 single point on a slab in our DFT code, with a search for lower electronic states (119 atoms): 945 s on 32 vCPUs (AMD EPYC).", "optB88-vdW single point on a slab in our DFT code, with a search for lower electronic states (119 atoms): 213 s on 32 vCPUs (AMD EPYC).", "RPBE single point on a slab in our DFT code, with a search for lower electronic states (119 atoms): 297 s on 32 vCPUs (AMD EPYC).", "rev-vdW-DF2 force constants of an adsorbate by finite differences in our DFT code (121 atoms): 141 s on 16 vCPUs (AMD EPYC).", "r²SCAN+rVV10 single point on a slab in our DFT code, with a search for lower electronic states (121 atoms): 512 s on 16 vCPUs (Intel Xeon).", "optB88-vdW single point on a slab in our DFT code, with a search for lower electronic states (121 atoms): 108 s on 16 vCPUs (AMD EPYC).", "RPBE single point on a slab in our DFT code, with a search for lower electronic states (121 atoms): 37 s on 16 vCPUs (AMD EPYC)."]}